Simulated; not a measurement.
{"formula": "Ba3Tm4O9", "space_group": "R32", "property": "Pockels effect", "method": {"name": "r²SCAN perturbation theory for χ⁽²⁾, the Raman tensors, the Born charges and the vibrations at Γ, in a clamped cell at 0 K and at low optical frequency", "program": "Our DFT code, with our own scripts for combining those by Veithen, Gonze and Ghosez's formula", "known_error": "The error of these figures isn't known, since our tests against measurement counted no such run."}, "notes": ["A direction in square brackets is a lattice vector's.", "The remaining notes are on the crystal's structure and ground state.", "A real form can lie above another if it is made at high pressure or temperature. DFT can also misrank two forms, as r²SCAN puts rutile above anatase, and hcp Co above bcc.", "Tm is calculated as trivalent, with its 4f electrons held in the core, so their moment and levels are left out. Its PAW file is pslibrary's, regenerated with an added f projector that was set by agreement with VASP.", "Tm's empty 4f level may really lie below the conduction band, and narrow the gap.", "The gap in r²SCAN is usually too narrow, unless a real 4f level lies inside it."], "values": {"largest_r_pm_per_V": null, "largest_n3r_pm_per_V": null, "largest_n3r_over_the_permittivity_along_the_field_pm_per_V": null}, "structure": {"cell": {"a": 6.012, "c": 24.972}, "sites": [["Ba", "3a", 0, 0, 0], ["Ba", "6c", 0, 0, 0.418], ["Tm", "6c", 0, 0, 0.1571], ["Tm", "6c", 0, 0, 0.2819], ["O", "9d", 0.5519, 0, 0], ["O", "18f", 0.0129, 0.4593, 0.4438]], "relaxed_in": "r²SCAN", "starting_structure": "a measured one from the Crystallography Open Database"}, "ground_state": {"method": "r²SCAN", "program": "our DFT code", "energy_above_hull_meV_per_atom": 10, "magnetic_order_without_4f_moments": "none"}, "notes_on_the_results": {"notes": ["This run failed a check, so its figures are only in these notes, as calculated, and aren't given as values. The clamped permittivity, which follows the same vibrations, rests on a polar vibration so soft, at 22 cm⁻¹, that a small error in the forces would change it by more than a fifth. That vibration's kinetic energy is 75% Ba and 18% O.", "The electrons' response keeps r²SCAN's own gap, which is about 3.9 eV on its k-mesh, though a mesh can miss the band edges. The cell is clamped, as above its acoustic resonances, so the part that a piezoelectric strain adds is left out.", "r in pm/V, with its electrons' and its ions' parts in brackets, and x along a and z along c: r₄₁ = +0.22 (0.00, +0.22), r₁₁ = −0.21 (+0.02, −0.24), and symmetry gives the rest.", "The largest coefficient for any polarisation of the light and direction of the field is 0.35 pm/V, for light polarised at θ = 58° from z and φ = −30° from x, and a field along [110]. The clamped permittivity along that field is 20.9.", "Of that coefficient, taken as positive, the electrons give −0.02 pm/V and the ions +0.37. The ions' largest parts come from the vibrations at 75 cm⁻¹ (+0.83 pm/V, with its kinetic energy 41% on Ba, 38% on Tm and 21% on O), 164 cm⁻¹ (−0.44 pm/V, with 75% on O and 24% on Tm) and 131 cm⁻¹ (−0.43 pm/V, with 54% on Tm, 31% on Ba and 15% on O). An assumed error of 0.06 eV/Å² in the force constants could change the largest r by about 0.08 pm/V.", "The electrons' refractive index n at low frequency is 1.967 for light polarised across c and 2.002 along it. A field E changes the refractive index n by −n³rE/2.", "The product n³r reaches 2.73 pm/V, for about the same light and field as r.", "The ratio of n³r to the clamped permittivity along the field reaches 0.13 pm/V, for about the same light and field as r.", "The remaining notes are on the crystal's structure and ground state.", "The crystal's relaxation began in space group R3 with 16 atoms in the primitive cell, and ended within 0.03 Å of the higher symmetry of space group R32.", "The crystal lies 10 meV per atom above another structure of this formula, one from our own calculations in space group R3."]}, "run_times": {"this_property": ["Our DFT code, r²SCAN DFPT Raman tensors and χ⁽²⁾ with their ground state, 2 runs (16 atoms, 3×3×3 k-mesh, 6×6×6 k-mesh for the field's response in a reduced basis): 18 to 23 min each on 16 vCPUs (AMD EPYC).", "Our DFT code, r²SCAN DFPT Γ-point phonons, permittivity and Born charges with their ground state (16 atoms, 49 k-points, 64-point k-mesh for the field's response in a reduced basis): 9.2 min on 16 vCPUs (AMD EPYC).", "Together these used 13 vCPU-hours."]}}